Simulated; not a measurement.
{"formula": "PtS", "space_group": "P4_2/mmc", "property": "relaxed structure and ground state", "method": {"name": "revPBE+D3", "program": "dft", "in_general": "The crystal is relaxed with density functional theory in a plane-wave PAW code, using revPBE+D3, with spin. That is revPBE, a GGA functional, with the D3(BJ) correction for dispersion forces. DFT starts from a learned potential's guess (PET-MAD or PET-OMat) where that lies near the starting structure, and from the starting structure too where the guess goes far. A few collinear magnetic orders are tried wherever a moment survives, and the relaxation keeps the starting symmetry unless such an order lowers it. All this is at 0 K, for perfectly ordered crystals, without zero-point energy, spin–orbit coupling or a Hubbard U."}, "structure": {"cell": {"a": 3.438, "c": 6.136}, "sites": [["Pt", "2c", 0, 0.5, 0], ["S", "2e", 0, 0, 0.25]], "relaxed_in": "revPBE+D3", "starting_structure": "a measured one from the Crystallography Open Database", "before_relaxation": {"space_group": "P4_2/mmc", "cell": {"a": 3.47, "c": 6.1}, "sites": [["Pt", "2c", 0, 0.5, 0], ["S", "2e", 0, 0, 0.25]]}}, "values": {"volume_Å3_per_atom": 18.13, "density_g_per_cm3": 10.4, "formation_energy_eV_per_atom": -0.391, "band_gap_eV": 0.53, "least_direct_gap_eV": 0.53, "magnetic_order": "none"}, "measured": ["Measured at an unlisted temperature: a = 3.470 Å and c = 6.100 Å (Bannister, Mineralogical Magazine and Journal of the Mineralogical Society, 1932; COD 1011334). Cells that old were often given in kX units, and so may be 0.2% too short. The relaxed volume is 1.3% smaller."], "notes_on_the_results": {"notes": ["Relaxed PtS: space group P4_2/mmc, 4 atoms in the primitive cell, 18.13 Å³ per atom, 10.40 g/cm³", "Neighbours: Pt has 4 S at 2.30 Å [PtS₄ square, angles 83 to 97°]. S has 4 Pt at 2.30 Å. The shortest Pt–Pt distance is 3.44 Å.", "Formation energy: −0.391 eV per atom, from fcc Pt (space group Fm-3m) and orthorhombic S₈ (space group Fddd).", "Magnetism: no moments survive from a start with parallel spins.", "Band gap (revPBE+D3): 0.53 eV, direct, at M."]}, "run_times": {"this_calculation": ["revPBE+D3 single point, 3 runs (4 atoms): from 1 s (512 k-points) to 5 s (128 k-points, spin-polarised) on 4 vCPUs (AMD EPYC), summing to 8 s.", "revPBE+D3 relaxation (4 atoms, 294 k-points, 5 steps): 5 s on 4 vCPUs (AMD EPYC).", "revPBE+D3 single point with band energies, 3 runs (4 atoms, 294 k-points): from 1 s (bands at 7 k-points) to 5 s (bands at 167 k-points) on 4 vCPUs, summing to 8 s.", "s-dftd3, D3 dispersion energies at several volumes (4 atoms): 1 s on 4 vCPUs (AMD EPYC).", "Together these used 88 vCPU-seconds."]}}